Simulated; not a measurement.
{"material": "amorphous Nb₀.₇Al₀.₃O₂.₂ on GaP", "family": "amorphous insulators on silicon, germanium and other cubic channels", "design": {"channel": "GaP", "host": "Nb", "guest": "Al", "share": 0.3, "nitrogen": 0}, "what": "band alignment of amorphous Nb₀.₇Al₀.₃O₂.₂ and GaP(001), as the mean of 10 stacks", "method": "A stack is periodic, with two abrupt interfaces on GaP(001), and has no native oxide, interlayer or hydrogen. No fixed charge is added. Both of the channel's faces end in Ga. The insulator has just enough extra anions to take the electrons of the faces' cut bonds. The insulator was melted and quenched between the faces by the learned potential PET-MAD, with every mass set to 25 u, under restraints that keep the channel whole, its back bonds free of anions, the anions apart and the film unpolarised. Then r²SCAN relaxed it for up to about eight steps at one k-point, with the channel's inner planes held, and lined up the two sides by the potentials at their atoms. The insulator's edges are medians over 6 cells of the glass alone, which PET-MAD quenched and r²SCAN relaxed. They are from PBE0 with 1/ε∞ of exact exchange, in one snapshot of PET-MAD's zero-point and 300 K vibrations. The channel's edges are HSE06's at r²SCAN's lattice, with the valence edge raised as spin–orbit coupling raises r²SCAN's. The code is our DFT code, but for the channel's lattice and spin–orbit shift and the glass's ε∞, which are VASP's. VASP is version 6.6.1, in our patched build r9 for the channel, and our patched build r10 for the permittivity. Stacks and cells of the glass are tested by their structures, with limits of our own, and those that fail are left out of the means. A stack fails if no chain of bonds leads through its insulator, if it holds a molecule of N₂, or if it partly crystallised. A cell of the glass fails for either of the last two reasons, and also counts as partly crystallised if neighbouring cations' bond-order vectors q₆ overlap by over 0.5 on average. One with a bond between two anions is also run in r²SCAN on 2×2×2 k-points, and fails unless it has a gap of at least 0.5 eV there. Any that fail several tests are counted under only one. The method's own check against measurements was made without these tests. In 6 of the 6 cells of the glass that count, the conduction edge passes over a different number of empty levels in the snapshot than at rest, so its shift with the vibrations is partly a change of level. PET-MAD gives forces in two ways, as the gradient of its energy and by a quicker direct prediction, which needn't agree with it. The glass alone was quenched with the gradient. The stacks, and the glasses in the method's own check against measurements, were quenched with the direct forces. On average, the middles of the stacks' films are 81% as dense as the glass. The optical permittivity is from r²SCAN in VASP.", "check_against_measurements": {"summary": "This method failed its check, against internal photoemission from one group on 12 channels and photoemission from seven groups on silicon. Between channels, a change in the insulator's conduction edge over the channel's valence edge was 0.68 eV off (root mean square), where 0.5 was allowed and predicting no change gives 0.70. A change of insulator was 0.69 eV off for electrons, against 0.64, and 0.87 for holes, against 0.92. Without silica, both were about twice as far off as predicting no change. Against internal photoemission, the conduction edges of insulators other than silica lay 0.5 eV too low on silicon, on average, and 0.5 eV too high on germanium. Barriers for holes were 0.7 eV too high on average, and Al₂O₃'s and HfO₂'s on silicon 0.9 to 2.3 eV too high. Nine of the alloy channels weren't compared, SiGe among them. The channel's gap, which the barrier for electrons subtracts, is unchecked, as are the density, the permittivity and the bonds.", "properties": {}}, "caveats": ["The potential feels no long-range field, and it sets where the ions near the interface end up, and so the interface's dipole. Melting eight pairs again in r²SCAN moved their mean barriers by up to 0.7 eV, and the standard errors leave that out.", "A stack has a gap if r²SCAN gives it over 0.3 eV at its one k-point. The others are averaged in, and the mean is unsound if they are the majority.", "By our own rule, a cell is partly crystallised if its cations' strongest Bragg peak is over half a perfect crystal's. Glassy ones have 0.15 to 0.4 of it, and some lie between.", "The hybrid's gaps of these glasses can miss those of real films by about 2 eV either way. Silica's is 9.9 eV against a measured 8.9 (Afanas'ev and Stesmans, 2000)."], "percent_of_stacks_with_a_gap": 100.0, "channel_gap_ev": 2.237, "values": {"electron_barrier_ev": null, "hole_barrier_ev": 2.797, "insulator_gap_ev": null, "density_g_cm3": 3.624, "optical_permittivity": 3.648}, "standard_errors_of_sampling": {"electron_barrier_ev": null, "hole_barrier_ev": 0.118, "insulator_gap_ev": null, "density_g_cm3": 0.034, "optical_permittivity": 0.038}, "standard_deviation_between_stacks_ev": 0.354, "with_the_glass_edges_from": {"r2scan": {"electron_barrier_ev": -0.356, "hole_barrier_ev": 1.726}, "hse06": {"electron_barrier_ev": -0.025, "hole_barrier_ev": 2.449}, "dielectric_dependent_pbe0_at_rest": {"electron_barrier_ev": 0.403, "hole_barrier_ev": 2.99}}, "tests_of_the_structures": {"stacks": {"calculated": 10, "passed": 10}, "cells_of_the_glass": {"calculated": 6, "passed": 6}}, "definitions": "The barrier for holes is the channel's valence edge less the insulator's, and that for electrons is the insulator's conduction edge less the channel's. By our own rule, the glass's valence edge passes over one filled level for every 20 anions, which in oxides usually puts it 0.2 to 0.7 eV under the highest, and with nitrogen can put it further. Its conduction edge passes over up to as many empty levels that are spread over fewer than ten atoms.", "notes_on_the_results": {"why_null": "Values of electron_barrier_ev and insulator_gap_ev that aren't known to be sound are left out."}, "run_times": ["r²SCAN and HSE06 on the channel's crystal in our DFT code (8 atoms): 15 s on 16 vCPUs (AMD EPYC).", "melt and quench of the insulator on the channel with PET-MAD, 10 runs (228 atoms): 553 to 1,357 s each on 16 vCPUs (AMD EPYC, Intel Xeon).", "r²SCAN relaxation of the stack in our DFT code, 10 runs (228 atoms): 189 to 453 s each on 16 vCPUs (AMD EPYC, Intel Xeon).", "melt, quench and vibrations of the glass with PET-MAD, on its energy's gradient, 6 runs (96 atoms): 3,819 to 3,945 s each on 4 vCPUs (AMD EPYC).", "r²SCAN relaxation of the glass in our DFT code, 6 runs (96 atoms): 129 to 460 s each on 16 vCPUs (AMD EPYC, Intel Xeon).", "levels of the glass in our DFT code, once with HSE06 and twice with dielectric-dependent PBE0, 6 runs (96 atoms): 182 to 456 s each on 16 vCPUs (AMD EPYC, Intel Xeon)."]}